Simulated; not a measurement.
{"formula": "Sr2CoRhO6", "space_group": "C2/m", "property": "relaxed structure and formation energy", "method": {"name": "r²SCAN+U (U = 2.3 eV on Co)", "program": "dft", "known_error": "On oxides and halides with a U in our tests, it missed measured formation enthalpies by 0.03 eV per atom and volumes by 1% on average. Its competing phases and elements may have used one too. Put on one zero, their energies agreed within 0.13 meV per atom in nine of ten, but about one magnetic run in fifty ended in another state."}, "notes": ["A learned potential took the relaxation's first steps, and DFT finished it. No distortion of lower symmetry was looked for, except any that an order of spins or orbitals brings, so the crystal may be unstable against one.", "The hull is built from a list of measured and predicted phases of these elements, in the same method. Most of those were relaxed by a learned potential and then loosely by DFT, which in a few left the potential's cell as it was.", "The energies of the metals with a U, and of O₂, F₂ and Cl₂, each have a shift that is fitted to measured formation enthalpies.", "The states at the Fermi level are averaged over about 0.1 eV.", "A label such as O1 counts that element's sites, in the structure's order.", "The calculation leaves out spin–orbit coupling, which is strong on Rh, and can change or remove the moments, and with them the order and any gap.", "r²SCAN+U can choose the wrong magnetic order, or give one to a crystal that really has none."], "caution": "Some of these results are doubtful; see the notes after them.", "structure": {"cell": {"a": 7.637, "b": 7.976, "c": 5.455, "beta": 134.11}, "sites": [["Sr", "4g", 0, 0.249, 0], ["Co", "2c", 0, 0, 0.5], ["Rh", "2d", 0, 0.5, 0.5], ["O", "4h", 0, 0.256, 0.5], ["O", "4i", 0.2112, 0, 0.4324], ["O", "4i", 0.2894, 0, 0.0105]], "relaxed_in": "r²SCAN+U (U = 2.3 eV on Co)", "before_relaxation": {"source": "a calculated one from the Alexandria database", "space_group": "P-1", "cell": {"a": 5.501, "b": 5.54, "c": 5.591, "alpha": 118.93, "beta": 118.42, "gamma": 91.6}, "sites": [["Sr", "2i", 0.2507, 0.752, 0.5018], ["Co", "1a", 0, 0, 0], ["Rh", "1e", 0.5, 0.5, 0], ["O", "2i", 0.2093, 0.7016, 0.9927], ["O", "2i", 0.2529, 0.243, 0.5104], ["O", "2i", 0.2903, 0.21, 0.0127]]}}, "values": {"formation_energy_eV_per_atom": -1.952, "energy_above_hull_meV_per_atom": 0, "band_gap_eV": 0.0, "states_at_fermi_level_per_eV_per_atom": 0.23, "unenhanced_sommerfeld_coefficient_mJ_per_K2_per_mol_of_atoms": 0.54, "density_g_per_cm3": 6.03, "volume_Å3_per_atom": 11.93, "magnetic_order": "ferromagnetic", "kind_of_order_is_decided_in_this_method": false, "net_moment_μB_per_formula_unit": 6.0, "dimensions_of_bonding": 3, "is_polar": false, "nearest_neighbours_Å": {"Co–O": 1.89, "Rh–O": 1.93, "Sr–O": 2.59}, "neighbours": {"Sr": "12 O at 2.59 to 2.99 Å [SrO₁₂ cuboctahedron]", "Co": "6 O (2 at 1.89, 2 at 2.02 and 2 at 2.04 Å) [CoO₆ octahedron]", "Rh": "6 O (2 at 1.93, 2 at 1.95 and 2 at 1.97 Å) [RhO₆ octahedron]", "O1": "1 Rh at 1.95 Å, 1 Co at 2.04 Å (Rh–O–Co 180°) and 4 Sr (2 at 2.73 and 2 at 2.74 Å)", "O2": "1 Co at 1.89 Å, 1 Rh at 1.97 Å (Co–O–Rh 164°) and 4 Sr (2 at 2.61 and 2 at 2.99 Å)", "O3": "1 Rh at 1.93 Å, 1 Co at 2.02 Å (Rh–O–Co 165°) and 4 Sr (2 at 2.59 and 2 at 2.94 Å)"}, "shortest_distances_of_other_pairs_Å": {"Sr–Co": 3.37, "Sr–Rh": 3.38, "Sr–Sr": 3.82, "Co–Rh": 3.82}, "lowest_mixture_of_other_formulas": [{"formula": "SrRhO3", "space_group": "Cmcm", "share_of_atoms": 0.5, "formation_energy_eV_per_atom": -1.942, "structure_is_by_analogy": true}, {"formula": "Sr6Co5O15", "space_group": "R3", "share_of_atoms": 0.236, "formation_energy_eV_per_atom": -2.112, "structure_is_from": "the Materials Project"}, {"formula": "SrCo3O6", "space_group": "C2", "share_of_atoms": 0.182, "formation_energy_eV_per_atom": -1.619, "structure_is_by_analogy": true}, {"formula": "SrO2", "space_group": "C2/c", "share_of_atoms": 0.082, "formation_energy_eV_per_atom": -2.196, "structure_is_from": "OQMD"}], "energy_above_that_mixture_meV_per_atom": -8}, "notes_on_the_results": {"notes": ["One structure of this formula that might lie lower, Sr₂CoRhO₆ (from our own calculations, space group P-1, with 40 atoms in its primitive cell), went uncalculated, so the energy above the hull may be too low.", "The crystal's relaxation began in space group P-1 with 10 atoms in the primitive cell, and ended within 0.03 Å of the higher symmetry of space group C2/m.", "The formation energy is relative to fcc Sr (ferromagnetic in r²SCAN, unlike the real metal; the moments lower it by about 8 meV per atom), Co's fitted energy, fcc Rh and O₂'s fitted energy.", "The SrO₂ in the mixture lies 9 meV per atom below a measured form, which is in space group I4/mmm (COD 1010114).", "No other structure of this formula was found to lie lower.", "Occupations of the d shells' natural orbitals, out of 1 for each spin, with U = 2.3 eV on Co: Co, majority 1.00 × 3, 0.98, 0.97 and minority 0.97, 0.35, 0.27, 0.22, 0.18.", "The electrons with a U may settle in several states, and this is the lowest that a search found in this cell.", "Its electrons could fill whole bands, but these overlap the next by at least 0.71 eV.", "The crystal comes out as a metal with its U, which suits insulators: a U favours moments, and an order of charges or orbitals that would open a gap can be missed."]}, "run_times": {"relaxation_and_ground_state": ["The learned potential PET-OMat, first guess at the structure, which DFT may not use (10 atoms): 8 s on 4 vCPUs (AMD EPYC).", "r²SCAN+U single point, 6 runs (10 atoms): from 14 s (48 k-points, spin-polarised, light settings) to 24 s (100 k-points, spin-polarised) on 4 vCPUs (AMD EPYC), summing to 1.7 min.", "r²SCAN+U single point, 13 runs (spin-polarised): from 11 s (10 atoms, 6×6×6 k-mesh, light settings) to 1.9 min (20 atoms, 405 k-points) on 16 vCPUs (AMD EPYC), summing to 5.4 min.", "r²SCAN+U search for the lowest filling of the orbitals, 2 runs (10 atoms, 3×3×3 k-mesh, spin-polarised, light settings): 16 to 18 s each on 4 vCPUs (AMD EPYC).", "r²SCAN+U relaxation, 8 runs: from 27 s (10 atoms, 7×7×7 k-mesh, 8 steps) to 5.5 min (40 atoms, 250 k-points, spin-polarised, 5 steps) on 16 vCPUs (AMD EPYC), summing to 22 min.", "r²SCAN+U single point with band energies, 2 runs (10 atoms, 1,000 k-points, spin-polarised): 34 s (bands at 22 k-points) and 56 s (bands at 868 k-points) on 16 vCPUs (AMD EPYC).", "Together these used 7.8 vCPU-hours."]}}